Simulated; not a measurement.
{"formula": "Sr2Ni2Sn2N", "space_group": "C2/m", "property": "Mössbauer parameters", "of": {"nucleus": "119Sn"}, "method": {"name": "r²SCAN", "program": "dft", "known_error": "In our tests its isomer shifts missed 27 measured ones by 0.12 mm/s on average, and its splittings were typically a quarter off, and too large for tin(II)."}, "notes": ["The parameters are for atoms at rest. Velocities are for the γ ray of 23.87 keV. The splitting has the sign of eQVzz, for the excited level's tabulated quadrupole moment Q of −132 mb (Stone, IAEA, INDC(NDS)-0833, 2021).", "The isomer shift is against CaSnO₃ or SnO₂, from the density at the nucleus by a straight line that is fitted to the measured shifts of 27 sites. How well it ranks similar crystals hasn't been tested.", "Spin–orbit coupling is left out, which can move the gradients at and beside Sn. In our tests it moved some heavy elements' by next to nothing, and Bi's in Bi₂Se₃ by over half."], "values": {"sites": {"Sn": {"isomer_shift_mm_per_s": 1.99, "quadrupole_splitting_mm_per_s": -1.12, "Vzz_1e21_V_per_m2": 13.5, "asymmetry": 0.06, "Vzz_axis": "along a"}}}, "structure": {"cell": {"a": 11.641, "b": 4.153, "c": 7.546, "beta": 123.87}, "sites": [["Sr", "4i", 0.4399, 0, 0.1731], ["Ni", "4i", 0.1666, 0, 0.231], ["Sn", "4i", 0.1852, 0, 0.5928], ["N", "2a", 0, 0, 0]], "relaxed_in": "r²SCAN", "starting_structure": "a calculated one from the Alexandria database"}, "ground_state": {"method": "r²SCAN", "program": "dft", "energy_above_hull_meV_per_atom": 8, "magnetic_order": "none"}, "notes_on_the_results": {"notes": ["By Löwdin's projections, Sn's valence shell holds 1.42 s and 2.89 p electrons, of which the p orbital along the axis of Vzz holds 0.87 electrons, and the two across it 1.01 each on average. These counts move charge from anions to cations, so they compare only between sites with like neighbours, and to about 0.03 electron. In our tests an imbalance of under 0.2 electron followed the gradient poorly. In a few test crystals an s electron was worth about +3.6 mm/s of shift, and a p electron −0.4."]}, "run_times": {"this_property": ["r²SCAN single point with electric field gradients, 2 runs (7 atoms): 20 s (1,344 k-points) and 32 s (2,673 k-points) on 16 vCPUs (AMD EPYC).", "r²SCAN single point (7 atoms, 672 k-points): 15 s on 16 vCPUs (AMD EPYC).", "Together these used 18 vCPU-minutes."]}}